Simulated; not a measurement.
{"formula": "Sr8MgMn6O20", "space_group": "P1", "property": "relaxed structure and formation energy", "method": {"name": "r²SCAN+U (U = 1.7 eV on Mn)", "program": "dft", "known_error": "On oxides and halides with a U in our tests, it missed measured formation enthalpies by 0.03 eV per atom and volumes by 1% on average. Its competing phases and elements may have used any of our builds. Put on one zero, their energies agreed within 0.13 meV per atom in nine of ten, but about one magnetic run in fifty ended in another state."}, "notes": ["DFT took every step of the relaxation. No distortion of lower symmetry was looked for, except any that an order of spins or orbitals brings, so the crystal may be unstable against one.", "The hull is built from a list of measured and predicted phases of these elements, in the same method. Most of those were relaxed by a learned potential and then loosely by DFT, which in a few left the potential's cell as it was.", "The energies of the metals with a U, and of O₂, F₂ and Cl₂, each have a shift that is fitted to measured formation enthalpies.", "A label such as Sr1 counts that element's sites, in the structure's order.", "The formation energy is relative to fcc Sr (ferromagnetic in r²SCAN, unlike the real metal; the moments lower that metal by about 8 meV per Sr atom), hcp Mg, Mn's fitted energy and O₂'s fitted energy.", "Its gap is called direct or indirect in the zone of the magnetic cell, which is twice as large as the crystal's primitive cell and folds its bands.", "In our tests on oxides, the gap in r²SCAN with a U missed measured ones by 0.5 eV on average, and was about as often too wide as too narrow.", "r²SCAN+U can choose the wrong magnetic order, or give one to a crystal that really has none."], "caution": "Some of these results are doubtful; see the notes after them.", "values": {"formation_energy_eV_per_atom": -2.586, "energy_above_hull_meV_per_atom": 87, "band_gap_eV": 0.74, "gap_is_direct": true, "least_direct_gap_eV": 0.74, "density_g_per_cm3": 5.0, "volume_Å3_per_atom": 13.04, "magnetic_order": "antiferromagnetic", "kind_of_order_is_decided_in_this_method": false, "net_moment_μB_per_formula_unit": 0.0, "dimensions_of_bonding": 3, "is_polar": true, "nearest_neighbours_Å": {"Mn–O": 1.79, "Mg–O": 1.93, "Sr–O": 2.33}, "neighbours": {"Sr1": "9 O at 2.39 to 2.91 Å [1 more O at 3.11 Å]", "Sr2": "9 O at 2.45 to 2.95 Å and 1 Mg at 2.86 Å [1 more O at 3.34 Å]", "Sr3 and Sr8": "10 O at 2.48 to 3.07 Å", "Sr4": "8 O (7 at 2.33 to 2.84 and 1 at 3.21 Å), 1 Mg at 3.08 Å and 3 Mn (1 at 3.18 and 2 at 3.21 Å) [1 more O at 3.70 Å]", "Sr5": "10 O at 2.39 to 3.02 Å", "Sr6": "8 O at 2.44 to 2.93 Å", "Sr7": "8 O at 2.41 to 2.98 Å [3 more O at 3.55 to 3.59 Å]", "Mg": "4 O at 1.93 to 2.05 Å [MgO₄ tetrahedron, angles 100 to 118°]", "Mn1, Mn2 and Mn4": "6 O at 1.79 to 2.04 Å [MnO₆ octahedron, uneven bonds, angles 80 to 97°]", "Mn3": "6 O (5 at 1.82 to 2.08 and 1 at 2.45 Å) [MnO₆ octahedron, uneven bonds, angles 70 to 111°]", "Mn5": "6 O at 1.83 to 2.19 Å [MnO₆ octahedron, uneven bonds, angles 78 to 99°]", "Mn6": "6 O (5 at 1.83 to 2.18 and 1 at 2.64 Å)", "O1": "2 Mn at 1.90 and 2.01 Å (82° apart) and 4 Sr (1 at 2.48 and 3 at 2.78 to 2.85 Å)", "O2": "2 Mn at 1.83 Å (139° apart) and 2 Sr at 2.68 and 2.75 Å", "O3 and O11": "2 Mn at 1.98 to 2.10 Å, 1 Mg at 2.04 to 2.05 Å and 3 Sr at 2.73 to 2.95 Å", "O4 and O5": "2 Mn (1 at 1.79 to 1.83 and 1 at 2.45 to 2.64 Å) and 4 Sr at 2.33 to 3.07 Å", "O6 and O15": "1 Mn at 1.87 to 1.89 Å, 1 Mg at 1.93 to 1.97 Å and 2 Sr at 2.44 to 2.73 Å", "O7 and O17": "1 Mn at 1.83 Å and 5 Sr (1 at 2.39 and 4 at 2.76 to 2.99 Å)", "O8 and O19": "2 Mn at 1.84 to 1.98 Å (172 to 175° apart) and 4 Sr at 2.62 to 2.77 Å", "O9, O10, O12 and O20": "2 Mn at 1.89 to 2.04 Å (79 to 82° apart) and 4 Sr at 2.49 to 2.91 Å", "O13": "2 Mn at 1.91 and 1.95 Å (89° apart) and 3 Sr (1 at 2.43, 1 at 2.45 and 1 at 3.01 Å)", "O14": "2 Mn at 1.82 and 2.18 Å (147° apart) and 3 Sr (1 at 2.50, 1 at 2.81 and 1 at 3.21 Å)", "O16": "2 Mn at 1.86 and 1.96 Å (92° apart) and 4 Sr (1 at 2.41, 1 at 2.55 and 2 at 3.02 Å)", "O18": "2 Mn at 1.95 and 2.19 Å (76° apart) and 4 Sr at 2.49 to 2.74 Å"}, "shortest_distances_of_other_pairs_Å": {"Mn–Mn": 2.56, "Sr–Sr": 3.43, "Mg–Mn": 3.46}, "lowest_mixture_of_other_formulas": [{"formula": "Sr7Mn4O15", "space_group": "P2_1/c", "share_of_atoms": 0.495, "formation_energy_eV_per_atom": -2.709, "structure_is_from": "the Materials Project"}, {"formula": "Sr2Mn2O5", "space_group": "Pbam", "share_of_atoms": 0.257, "formation_energy_eV_per_atom": -2.611, "structure_is_from": "the Materials Project"}, {"formula": "SrMnO3", "space_group": "C222_1", "share_of_atoms": 0.191, "formation_energy_eV_per_atom": -2.551, "structure_is_from": "the Materials Project"}, {"formula": "MgO", "space_group": "Fm-3m", "share_of_atoms": 0.057, "formation_energy_eV_per_atom": -3.047, "structure_is_from": "the Materials Project"}], "energy_above_that_mixture_meV_per_atom": 87, "lower_form_from_a_second_start": {"space_group": "P1", "cell": {"a": 5.621, "b": 6.708, "c": 13.313, "alpha": 87.45, "beta": 85.3, "gamma": 65.66}, "sites": [["Sr", "1a", 0, 0, 0], ["Sr", "1a", -0.0071, 0.8834, 0.2605], ["Sr", "1a", 0.2922, 0.4173, 0.0177], ["Sr", "1a", 0.3605, 0.4481, 0.5899], ["Sr", "1a", 0.546, 0.0061, 0.7958], ["Sr", "1a", 0.6831, 0.8524, 0.5507], ["Sr", "1a", 0.7481, 0.4386, 0.207], ["Sr", "1a", 0.8358, 0.4248, 0.7829], ["Mg", "1a", 0.4331, 0.694, 0.3972], ["Mn", "1a", 0.112, 0.9627, 0.6505], ["Mn", "1a", 0.1988, 0.6946, 0.8022], ["Mn", "1a", 0.385, 0.2006, 0.3238], ["Mn", "1a", 0.4827, 0.9571, 0.1386], ["Mn", "1a", 0.6625, 0.6901, 0.9914], ["Mn", "1a", 0.9102, 0.207, 0.4719], ["O", "1a", 0.0317, 0.0198, 0.7924], ["O", "1a", 0.039, 0.221, 0.3426], ["O", "1a", 0.1766, 0.8805, 0.5071], ["O", "1a", 0.1455, 0.1399, 0.1434], ["O", "1a", 0.2714, 0.1434, 0.6349], ["O", "1a", 0.3148, 0.5023, 0.3294], ["O", "1a", 0.3562, 0.3975, 0.8022], ["O", "1a", 0.4184, 0.719, 0.8952], ["O", "1a", 0.4016, 0.716, 0.0966], ["O", "1a", 0.4312, 0.7249, 0.6945], ["O", "1a", 0.4916, 0.8716, 0.2811], ["O", "1a", 0.5146, 0.0128, 0.9954], ["O", "1a", 0.5984, 0.1612, 0.1733], ["O", "1a", 0.663, 0.0912, 0.4106], ["O", "1a", 0.7118, 0.514, 0.4809], ["O", "1a", 0.7926, 0.1668, 0.6143], ["O", "1a", 0.7981, 0.394, 0.9856], ["O", "1a", 0.8511, 0.7194, 0.1023], ["O", "1a", 0.9286, 0.7005, 0.8959], ["O", "1a", 0.9789, 0.726, 0.6918]]}}, "structure": {"cell": {"a": 5.627, "b": 6.69, "c": 13.313, "alpha": 88.17, "beta": 86.33, "gamma": 65.86}, "sites": [["Sr", "1a", 0, 0, 0], ["Sr", "1a", 0.0004, 0.8878, 0.2575], ["Sr", "1a", 0.2831, 0.4265, 0.0187], ["Sr", "1a", 0.3245, 0.4501, 0.5883], ["Sr", "1a", 0.5232, 0.0056, 0.7919], ["Sr", "1a", 0.6397, 0.8627, 0.5429], ["Sr", "1a", 0.7542, 0.4512, 0.2104], ["Sr", "1a", 0.8096, 0.4296, 0.7796], ["Mg", "1a", 0.4045, 0.6841, 0.3942], ["Mn", "1a", 0.0757, 0.9587, 0.6471], ["Mn", "1a", 0.1758, 0.6961, 0.7983], ["Mn", "1a", 0.3742, 0.2023, 0.3055], ["Mn", "1a", 0.4955, 0.9493, 0.1398], ["Mn", "1a", 0.6559, 0.6907, 0.9891], ["Mn", "1a", 0.8929, 0.207, 0.478], ["O", "1a", 0.0089, 0.024, 0.7867], ["O", "1a", 0.0571, 0.2188, 0.3564], ["O", "1a", 0.1303, 0.8743, 0.4993], ["O", "1a", 0.163, 0.1604, 0.1575], ["O", "1a", 0.2202, 0.1502, 0.6206], ["O", "1a", 0.2952, 0.5019, 0.3114], ["O", "1a", 0.3302, 0.3968, 0.7944], ["O", "1a", 0.3948, 0.7159, 0.891], ["O", "1a", 0.3911, 0.7276, 0.1026], ["O", "1a", 0.401, 0.7327, 0.6869], ["O", "1a", 0.4854, 0.8689, 0.284], ["O", "1a", 0.5085, 0.0173, 0.9993], ["O", "1a", 0.6081, 0.1617, 0.1862], ["O", "1a", 0.6095, 0.1276, 0.4027], ["O", "1a", 0.6818, 0.5113, 0.4788], ["O", "1a", 0.7512, 0.1632, 0.6112], ["O", "1a", 0.7923, 0.3908, 0.9882], ["O", "1a", 0.8551, 0.7379, 0.116], ["O", "1a", 0.9147, 0.7063, 0.8933], ["O", "1a", 0.9394, 0.7321, 0.6833]], "relaxed_in": "r²SCAN+U (U = 1.7 eV on Mn)", "before_relaxation": {"source": "a calculated one from the Materials Project", "space_group": "P1", "cell": {"a": 5.712, "b": 6.766, "c": 13.67, "alpha": 87.73, "beta": 86.06, "gamma": 65.69}, "sites": [["Sr", "1a", 0, 0, 0], ["Sr", "1a", 0.0067, 0.8835, 0.2527], ["Sr", "1a", 0.2882, 0.4243, 0.0151], ["Sr", "1a", 0.3357, 0.4545, 0.5922], ["Sr", "1a", 0.5244, 0.008, 0.7907], ["Sr", "1a", 0.6493, 0.8622, 0.5441], ["Sr", "1a", 0.7584, 0.4489, 0.2066], ["Sr", "1a", 0.8118, 0.4329, 0.7831], ["Mg", "1a", 0.4132, 0.689, 0.3936], ["Mn", "1a", 0.0838, 0.9633, 0.6448], ["Mn", "1a", 0.1763, 0.7011, 0.7979], ["Mn", "1a", 0.3859, 0.2036, 0.3072], ["Mn", "1a", 0.4943, 0.9512, 0.1387], ["Mn", "1a", 0.6576, 0.6914, 0.9869], ["Mn", "1a", 0.8958, 0.2084, 0.4728], ["O", "1a", 0.0091, 0.0295, 0.7831], ["O", "1a", 0.0604, 0.2272, 0.3526], ["O", "1a", 0.1446, 0.8778, 0.4985], ["O", "1a", 0.1534, 0.153, 0.1486], ["O", "1a", 0.2367, 0.1518, 0.6199], ["O", "1a", 0.3122, 0.5044, 0.312], ["O", "1a", 0.3356, 0.398, 0.7957], ["O", "1a", 0.3879, 0.7262, 0.8918], ["O", "1a", 0.4008, 0.7213, 0.1], ["O", "1a", 0.4078, 0.7346, 0.6885], ["O", "1a", 0.4857, 0.8726, 0.2822], ["O", "1a", 0.5152, 0.0181, 0.9991], ["O", "1a", 0.605, 0.1649, 0.1842], ["O", "1a", 0.6394, 0.1137, 0.4007], ["O", "1a", 0.6855, 0.5144, 0.4787], ["O", "1a", 0.7606, 0.1653, 0.6059], ["O", "1a", 0.792, 0.3887, 0.9812], ["O", "1a", 0.861, 0.7358, 0.1149], ["O", "1a", 0.9077, 0.7131, 0.8898], ["O", "1a", 0.9455, 0.7355, 0.6815]]}}, "notes_on_the_results": {"notes": ["A second start reached a lower form with another magnetic state, so the kind of order isn't decided.", "Through its 8 to 10 O, each Sr shares faces with 3 to 7 Sr and 2 to 5 Mn, edges with 1 to 3 Sr, 0 to 1 Mg and 0 to 2 Mn, and corners with 3 to 7 Sr, 0 to 1 Mg and 3 to 5 Mn. Through its 4 O, Mg shares edges with 4 Sr, and corners with 2 Sr and 6 Mn. Through its 6 O, each Mn shares faces with 2 to 7 Sr and 1 to 2 Mn, edges with 0 to 3 Sr, and corners with 4 to 6 Sr, 0 to 2 Mg and 0 to 2 Mn (Mn–O–Mn 139 to 175°).", "Started from a learned potential's guess instead, DFT relaxes the crystal into another form, with space group P1 and 13.02 Å³ per atom, which is 9 meV per atom lower, and which the energy above the hull doesn't count. That form is ferrimagnetic, with moments of up to 3.21 μB within atomic spheres.", "Neighbours in that form: Sr1 and Sr5 have 10 O at 2.40 to 3.06 Å. Sr2 has 9 O at 2.56 to 2.93 Å. Sr3 and Sr8 have 10 O at 2.48 to 3.03 Å. Sr4 has 7 O at 2.34 to 2.85 Å [1 more O at 3.29 Å]. Sr6 and Sr7 have 8 O at 2.38 to 2.95 Å. Mg has 4 O at 1.94 to 2.03 Å [MgO₄ tetrahedron, angles 98 to 122°]. Mn1, Mn2, Mn4 and Mn5 have 6 O at 1.78 to 2.06 Å [MnO₆ octahedron, uneven bonds, angles 78 to 99°]. Mn3 and Mn6 have 5 O at 1.83 to 2.22 Å. O1, O9, O10, O12, O18 and O20 have 2 Mn at 1.90 to 2.06 Å (79 to 83° apart) and 4 Sr at 2.48 to 2.93 Å. O2 and O14 have 2 Mn at 1.83 to 2.08 Å (117 to 137° apart) and 2 Sr at 2.38 to 2.67 Å. O3 and O11 have 2 Mn at 1.96 to 2.14 Å, 1 Mg at 2.00 to 2.03 Å and 3 Sr at 2.81 to 2.88 Å. O4 has 1 Mn at 1.78 Å and 4 Sr at 2.42 to 2.78 Å. O5 has 1 Mn at 1.78 Å and 4 Sr (3 at 2.34 to 2.65 and 1 at 3.03 Å). O6 and O15 have 1 Mn at 1.90 Å, 1 Mg at 1.94 to 1.95 Å and 2 Sr at 2.43 to 2.71 Å. O7 has 1 Mn at 1.82 Å and 5 Sr (1 at 2.40 and 4 at 2.77 to 2.89 Å). O8 and O19 have 2 Mn at 1.87 to 1.90 Å (170 to 177° apart) and 4 Sr at 2.59 to 2.82 Å. O13 has 2 Mn at 1.83 and 2.22 Å and 4 Sr at 2.41 to 2.99 Å. O16 has 2 Mn at 1.84 and 2.00 Å (96° apart) and 4 Sr (2 at 2.42 to 2.62 and 2 at 2.98 to 3.06 Å). O17 has 1 Mn at 1.81 Å and 5 Sr at 2.41 to 2.95 Å. The shortest Mn–Mn distance is 2.56 Å, Sr–Mg 3.00 Å, Sr–Mn 3.15 Å, Sr–Sr 3.40 Å and Mg–Mn 3.40 Å.", "The other values and the later notes are of the crystal, and not of that form.", "No other structure of this formula was found to lie lower.", "The magnetic order is undecided, since the lowest states are too close to rank with confidence.", "Occupations of the d shells' natural orbitals, out of 1 for each spin, with U = 1.7 eV on Mn: Mn1, majority 0.99 × 3, 0.49, 0.47 and minority 0.35, 0.32, 0.16, 0.15, 0.13; Mn2, majority 0.99 × 3, 0.59, 0.49 and minority 0.31, 0.28, 0.14 × 2, 0.13; Mn3, majority 0.99 × 2, 0.98, 0.57, 0.48 and minority 0.30, 0.26, 0.16, 0.14, 0.12; Mn4, majority 0.99 × 3, 0.49, 0.47 and minority 0.34, 0.32, 0.15, 0.14 × 2. Other sites are left out.", "The electrons with a U may settle in several states, and this is the lowest that a search found in this cell."]}, "run_times": {"relaxation_and_ground_state": ["The learned potential PET-OMat, first guess at the structure, which DFT may not use (35 atoms): 21 s on 4 vCPUs (AMD EPYC).", "r²SCAN+U single point, 120 runs (spin-polarised): from 17 s (35 atoms, 24 k-points) to 6.1 min (70 atoms, 56 k-points) on 16 vCPUs, summing to 2.4 h.", "r²SCAN+U search for the lowest filling of the orbitals, 4 runs (9 k-points, spin-polarised, light settings): from 31 s to 3.0 min (both of those: 35 atoms) on 16 vCPUs (Intel Xeon), summing to 7.5 min.", "r²SCAN+U relaxation, 10 runs (spin-polarised): from 45 s (35 atoms, 24 k-points, 9 steps) to 4.5 min (35 atoms, 40 k-points, 9 steps) on 16 vCPUs, summing to 25 min.", "r²SCAN+U single point with band energies, 2 runs (70 atoms, 56 k-points, spin-polarised): 2.3 min (bands at 30 k-points) and 12 min (bands at 98 k-points) on 16 vCPUs.", "Together these used 51 vCPU-hours."]}}